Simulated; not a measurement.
{"formula": "FeBe4Al", "space_group": "F-43m", "property": "optical response and colour of a metal", "method": {"name": "r²SCAN", "program": "dft", "known_error": "In our tests on 21 metals, its reflectance near 633 nm missed the measured one by 4 percentage points in the median, but by 19 to 28 in copper, TiN and AuAl₂, and in an earlier test by 38 in VN."}, "notes": ["The spectrum is that of independent particles, without local fields or spin–orbit coupling. The free electrons' damping isn't calculated, but taken as 0.1 eV. The transitions between bands are smeared by 0.1 eV, and their lifetimes, which would smooth peaks and dips, are left out.", "A reflectance is a flat surface's at normal incidence, and the colour is that of its mirror reflection in daylight. They and ε are means over polarisations. The film is free-standing and has that mean ε, and the sunlight is AM1.5G. The sphere is far smaller than the wavelength, and a value for a range is a mean over photon energy.", "These are the figures of the magnetic order that is given, and can change much with that order. The plasma energy and colour can be far off if the moments are false. Its magnetic order, with its orbitals, has less symmetry than the structure, and so adds to any difference between polarisations. Domains, or warmth, would average that part out.", "The lowest plasmon is taken as the first energy at which ε₁ rises through zero with an ε₂ under 2, or under 5 if that zero is sharp. The strongest peak of energy loss can lie far higher. Over 8 eV ε₁ often grazes zero, so the plasmon can be many eV wide, and another zero could have counted. Its energy hasn't been tested against measurement.", "The remaining notes are on the crystal's structure and ground state.", "r²SCAN can give a metal moments that are too large, or that the real one lacks, and can choose the wrong order."], "caution": "The crystal's structure or ground state is in some doubt; see the notes after the results.", "structure": {"cell": {"a": 6.015}, "sites": [["Fe", "4a", 0, 0, 0], ["Be", "16e", 0.6264, 0.6264, 0.6264], ["Al", "4c", 0.25, 0.25, 0.25]], "relaxed_in": "r²SCAN", "starting_structure": "a calculated one from the Materials Project"}, "values": {"unscreened_plasma_energy_of_free_electrons_eV": 2.49, "lowest_plasmon_eV": 20.21, "interband_onset_eV": null, "reflectance_percent": {"450 nm": 50, "550 nm": 50, "633 nm": 51, "650 nm": 51}, "permittivity_at_633_nm": {"ε1": 15, "ε2": 23}, "interband_ε2": {"0.5 eV": 45, "0.75 eV": 26, "1 eV": 16, "1.25 eV": 14, "1.5 eV": 12, "2 eV": 24, "3 eV": 15, "5 eV": 15}, "colour_CIELAB": {"L*": 76, "a*": 0, "b*": 0, "C*": 1}, "sunlight_absorbed_by_an_opaque_piece_percent": 51, "daylight_through_a_10_nm_film_percent": 19, "width_of_hyperbolic_range_eV": null, "absorption_of_a_small_sphere_in_water_um2_per_um3": {"400 to 700 nm": 11, "700 to 1350 nm": 4.1}, "mean_interband_ε2_from_800_to_2500_nm": 21}, "ground_state": {"method": "r²SCAN", "program": "dft", "energy_above_hull_meV_per_atom": 0, "magnetic_order": "antiferromagnetic"}, "notes_on_the_results": {"notes": ["The mean ε₁ first rises through zero at 0.38 eV, but with an ε₂ of 55 that is too damped to count as a plasmon. The lowest zero that is sharp, or has little loss, is the plasmon at 20.21 eV.", "Up to 8 eV, the mean ε₂ of the transitions between bands has local peaks of 24 at 2.1 eV and 18 at 3.7 eV. It is already over 1 at 0.3 eV, the lowest energy that is looked at, so no onset is given. A clear window, in which it stays under 1 just above the plasmon, is looked for only where the plasmon lies under 5 eV.", "At 633 nm, depending on the polarisation, the reflectance runs from 49 to 55%, a contrast of 6 points.", "Between 0.5 and 5 eV, a small sphere of it in water absorbs with its most prominent peak at 3.10 eV, where its cross-section for each volume is 21 μm² per μm³ and ε is 2.8 + 11i. By 5 eV that cross-section has risen further, to 34. The sphere's plasmon needs ε₁ near −3.5 and a small ε₂.", "From 2.47 eV to 2.96 eV, ε₁ is negative for one polarisation and positive for another, and that is the widest of several such stretches. But to count as hyperbolic it has to be larger in size than ε₂ in both, and no such range is 0.05 eV wide. Within that stretch it comes nearest at 2.60 eV, where ε is −1.8 + 21i along c and 9.5 + 19i along b.", "The order of its spins splits polarisations that the structure makes alike, so its contrast between polarisations and any hyperbolic range may owe something to that order, and aren't given as values.", "The remaining notes are on the crystal's structure and ground state.", "In its magnetic order, a distortion strains the crystal by up to 0.2%, which is averaged out in the structure that is given."]}, "run_times": {"this_property": ["r²SCAN single point with independent-particle optics (12 atoms, 768 k-points, 384-point k-mesh for the optics, 77 bands, k·p interpolation between the k-points, spin-polarised): 19 s on 16 vCPUs (AMD EPYC)."]}}